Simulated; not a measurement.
{"formula": "Ba2HfOS3", "space_group": "Immm", "property": "effective masses", "method": {"name": "r²SCAN without spin–orbit coupling or phonons, as the bare bands' conductivity masses, averaged over each edge's carriers at 300 K", "program": "The DFT code and BoltzTraP2 26.3.1", "known_error": "In our tests against HSE06 with spin–orbit coupling, r²SCAN's mean masses were 8% off for the electrons of 12 semiconductors and 13% off for the holes of nine, which were mostly too light."}, "notes": ["A carrier's mass is the harmonic mean over directions.", "The distance to the next band is the least at one k-point, among the states within 0.1 eV of the edge.", "The remaining notes are on the crystal's structure and ground state.", "The gap in r²SCAN is typically 20 to 30% too narrow, by our tests."], "values": {"electron_mass_mₑ": 0.64, "electron_masses_by_direction_mₑ": {"along c": 0.39, "along b": 0.62, "along a": 1.9}, "electron_density_of_states_mass_mₑ": 0.75, "effective_density_of_conduction_states_at_300_K_per_cm3": 1.6e+19, "conduction_bottom_at": "Γ", "distance_to_the_next_conduction_band_eV": 0.55, "hole_mass_mₑ": 0.85, "hole_masses_by_direction_mₑ": {"along a": 0.43, "along b": 1.2, "along c": 2.5}, "hole_density_of_states_mass_mₑ": 0.98, "effective_density_of_valence_states_at_300_K_per_cm3": 2.4e+19, "valence_top_at": "Γ", "distance_to_the_next_valence_band_eV": 0.05}, "structure": {"cell": {"a": 4.142, "b": 5.037, "c": 16.272}, "sites": [["Ba", "4i", 0, 0, 0.3543], ["Hf", "2a", 0, 0, 0], ["O", "2b", 0, 0.5, 0.5], ["S", "2d", 0.5, 0, 0.5], ["S", "4i", 0, 0, 0.16]], "relaxed_in": "r²SCAN", "starting_structure": "a calculated one from the Alexandria database"}, "ground_state": {"method": "r²SCAN", "program": "dft", "energy_above_hull_meV_per_atom": 53, "magnetic_order": "none"}, "run_times": {"this_property": ["r²SCAN single point with band energies, 2 runs (7 atoms, 64 k-points): 19 s (bands at 65 k-points) and 19 s (bands at 117 k-points) on 4 vCPUs (AMD EPYC).", "r²SCAN single point with band energies, 4 runs (7 atoms, 64 k-points): from 11 s to 14 s (both of those: bands at 320 k-points) on 16 vCPUs (AMD EPYC), summing to 49 s.", "BoltzTraP2, band interpolation and Boltzmann transport (7 atoms, 5 bands, 649 irreducible k-points): 27 s on 4 vCPUs (AMD EPYC).", "Together these used 17 vCPU-minutes."]}}